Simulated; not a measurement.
{"material": "ZrO2 with Sr on 3.12% of the cation sites and compensating vacancies on 1.56% of the O sites, as a (111) film at 0% biaxial strain", "wanted": "its permittivity, stiffness and piezoelectric constants", "series": ["Fluorite oxides with 1 Sr on cation sites and 1 anion vacancy, in a cell of 32 formula units, as a (111) film at 0% strain: the host changes", "ZrO2 with 1 X on cation sites and 1 anion vacancy, in a cell of 32 formula units, as a (111) film at 0% strain: the element X changes", "ZrO2 with n Sr on cation sites and n anion vacancies, in a cell of 32 formula units, as a (111) film at 0% strain: the number n changes", "ZrO2 with 1 Sr on cation sites and 1 anion vacancy, in a cell of 32 formula units, as a (111) film: the strain changes"], "method": "Plane-wave PAW DFT in our DFT code, at 0 K, in a neutral periodic cell of 32 formula units, Zr31SrO63, with a smooth cutoff centred at 570 eV (510 in HSE06). Structures were searched with the learned potential PET-MAD, and relaxed on the forces of r²SCAN+rVV10. The cations are in one fixed quasi-random arrangement. Vacancies and guest anions are on the lowest sites that a search of each stress-free phase found. The search for the tetragonal phase leans against forms in which Hf and Zr lose their eighth bond, so such a form can lie lower. The film is a bulk cell with no surfaces, whose plane is held at this strain from the same composition's stress-free polar phase (positive is tensile). It can stretch and shear out of that plane. The other phases are clamped to that plane, each in the lowest of the orientations that fit it best. One that wasn't found may last in an orientation that fits less well. Values in r²SCAN, PBEsol and LDA are each relaxed again in that functional, on its own lattice. Gaps are between the last filled and the first empty level on four k-points that include Γ, after a search for lower electronic states, and HSE06's are on the r²SCAN+rVV10 structures. Optical permittivities and Born charges are by perturbation theory, on k-points that our DFT code refines. The ions' harmonic response, the stiffness and the Berry phases are by finite differences on the k-point (¼, ¼, ¼).", "definitions": "Permittivities are relative and at fixed strain, stiffnesses are at fixed field, and piezoelectric constants are the proper ones. All are those of one domain, with no part from moving walls, hopping defects or a change of phase. Axes 1, 2 and 3 are x, y and z, which lie along or near each cell's a, b and c. In the polar phase a is the long axis, and c points along the polarisation as counted from the fluorite structure. The tetragonal phase has a cell like the fluorite's, and its fourfold axis is that of its largest shift, which is usually a. d33f is along the normal of the film, with the plane across it clamped. A mean is a third of the trace. Stiffnesses are the slopes of the stress in the strained state, and C13 is that of σ3. The effective polar frequency is that at which one vibration with all the Born charges' strength would give the ions' part of the permittivity. The shifts are means along axis 3, for a field or a strain along it, and linearity is tested only there. Coordinations are Hoppe's effective ones.", "known_errors": ["Mean errors of r²SCAN+rVV10 against measurements at room temperature, with marks that were set beforehand: monoclinic and polar fluorites' static permittivity, 17% on 4 values (mark 25%); bulk yttria-stabilised zirconia's static permittivity, 21% on 4 values (mark 20%) and 44% on 1 change with doping, which misses; doped tetragonal and cubic films' static permittivity, 41% on 6 values (mark 25%), which misses; yttria-stabilised zirconia's optical permittivity, 9% on 1 value (mark 10%).", "For HfO2 and its alloys alone, the sizes were off by these amounts: static permittivity −31 to +145% (8 values).", "For ZrO2 and its alloys alone, the sizes were off by these amounts: static permittivity −11 to +27% (6 values); optical permittivity +9% (1 value).", "Laboratories differ by up to about half on these permittivities. Stiffnesses, piezoelectric constants, strained films and uncompensated vacancies weren't checked against measurements.", "Against denser k-meshes, in one or two doped cells, the semilocal permittivities, stiffnesses and e33 moved by 0.2% at most, and the shears' e by under 2%, but the one k-point splits tetragonal HfO2's two equal principal values by up to 6%.", "In 16 polar cells VASP, along our DFT code's patterns of shifts, differed on average by 2.9% in the ions' part of ε33, 3.7% in e33 and 0.6% in C33.", "In 3 doped hafnias, the standard deviation between two or three quasi-random arrangements was 0 to 2% in the monoclinic phase's mean static permittivity, 1 to 5% in the polar one's, 18 to 39% in the tetragonal one's and 7 to 43% in e33.", "In 5 doped zirconias, the standard deviation between two or three quasi-random arrangements was 0 to 1% in the monoclinic phase's mean static permittivity, 1 to 10% in the polar one's, 2 to 7% in the tetragonal one's and 3 to 32% in e33."], "phases": {"polar orthorhombic (Pca2₁)": {"mean_static_permittivity": {"r²SCAN+rVV10": 25.2, "r²SCAN": 26.0, "PBEsol": 26.5, "LDA": 24.8}, "static_permittivity_normal_to_the_film": {"r²SCAN+rVV10": 25.6, "r²SCAN": 26.5, "PBEsol": 27.0, "LDA": 25.2}, "static_permittivity_11_22_33": {"r²SCAN+rVV10": [21.6, 26.3, 27.6], "r²SCAN": [22.1, 27.4, 28.5], "PBEsol": [22.8, 28.3, 28.4], "LDA": [21.4, 26.2, 26.8]}, "mean_optical_permittivity": {"r²SCAN+rVV10": 4.99, "r²SCAN": 4.97, "PBEsol": 5.44, "LDA": 5.43}, "e33_C_per_m2": {"r²SCAN+rVV10": -1.61, "r²SCAN": -1.4, "PBEsol": -1.49, "LDA": -1.76}, "e31_C_per_m2": {"r²SCAN+rVV10": -1.49, "r²SCAN": -1.74, "PBEsol": -1.38, "LDA": -1.01}, "e32_C_per_m2": {"r²SCAN+rVV10": -1.97, "r²SCAN": -1.94, "PBEsol": -1.84, "LDA": -1.81}, "e15_C_per_m2": {"r²SCAN+rVV10": -0.25, "r²SCAN": -0.3, "PBEsol": -0.24, "LDA": -0.15}, "e24_C_per_m2": {"r²SCAN+rVV10": 0.65, "r²SCAN": 0.65, "PBEsol": 0.7, "LDA": 0.71}, "d33f_pm_per_V": {"r²SCAN+rVV10": -2.86, "r²SCAN": -3.11, "PBEsol": -2.72, "LDA": -2.35}, "C11_C22_C33_GPa": {"r²SCAN+rVV10": [359, 362, 358], "r²SCAN": [338, 363, 363], "PBEsol": [348, 352, 349], "LDA": [382, 369, 358]}, "C23_C13_C12_GPa": {"r²SCAN+rVV10": [119, 109, 140], "r²SCAN": [120, 102, 130], "PBEsol": [119, 110, 139], "LDA": [125, 127, 158]}, "C44_C55_C66_GPa": {"r²SCAN+rVV10": [84, 81, 113], "r²SCAN": [82, 76, 108], "PBEsol": [78, 76, 108], "LDA": [83, 85, 116]}, "gap_eV": {"r²SCAN+rVV10": 3.96, "r²SCAN": 4.0, "PBEsol": 3.52, "LDA": 3.49, "HSE06": 5.07}, "lattice_constants_A": {"r²SCAN+rVV10": [5.281, 5.066, 5.105], "r²SCAN": [5.296, 5.078, 5.12], "PBEsol": [5.266, 5.057, 5.093], "LDA": [5.222, 5.022, 5.053]}, "what_explains_them_in_r²SCAN+rVV10": {"volume_per_cation_site_A3": 34.15, "density_g_per_cm3": 5.962, "by_element": {"Sr": {"coordination": 6.3, "bond_A": 2.444, "bader_charge_e": 1.59, "mean_born_charge_e": 2.65, "shift_against_O_pm_per_MV_per_cm": 0.91, "shift_against_O_pm_per_percent_of_strain": -2.45}, "Zr": {"coordination": 6.6, "bond_A": 2.143, "bader_charge_e": 2.69, "mean_born_charge_e": 5.35, "shift_against_O_pm_per_MV_per_cm": 0.96, "shift_against_O_pm_per_percent_of_strain": -1.18}, "O": {"coordination": 3.3, "bond_A": 2.144, "bader_charge_e": -1.35, "mean_born_charge_e": -2.67}}, "mean_stress_in_the_plane_GPa": 0.0, "anions'_mean_polar_shift_A": 0.282, "vacancies'_and_guest_anions'_sites": [{"what": "anion vacancy", "bonded_sites": ["Sr", "Zr", "Zr"], "nearest_dopant_A": 2.0}], "effective_polar_frequency_per_cm": 301, "ions'_part_of_the_permittivity_33": {"linear": 22.7, "between fields of ±1 MV/cm": 22.7}, "with_the_ions_clamped": {"e33_C_per_m2": 0.61, "C33_GPa": 411}, "ions'_part_of_e33_C_per_m2": {"linear": -2.22, "between strains of ±0.5%": -2.22}}}, "tetragonal (P4₂/nmc)": {"orientation": "It has its fourfold axis at about 55° to the film's normal.", "mean_static_permittivity": {"r²SCAN+rVV10": 49.5, "r²SCAN": 52.7, "PBEsol": 51.6, "LDA": 42.4}, "static_permittivity_normal_to_the_film": {"r²SCAN+rVV10": 50.2, "r²SCAN": 51.4, "PBEsol": 50.5, "LDA": 43.0}, "static_permittivity's_principal_values": {"r²SCAN+rVV10": [22.0, 58.9, 67.5], "r²SCAN": [20.9, 68.0, 69.1], "PBEsol": [22.4, 64.8, 67.5], "LDA": [23.3, 47.9, 55.9]}, "mean_optical_permittivity": {"r²SCAN+rVV10": 5.03, "r²SCAN": 5.0, "PBEsol": 5.5, "LDA": 5.51}, "gap_eV": {"r²SCAN+rVV10": 4.42, "r²SCAN": 4.45, "PBEsol": 3.87, "LDA": 3.81, "HSE06": 5.55}, "lattice_constants_A": {"r²SCAN+rVV10": [5.209, 5.107, 5.103], "r²SCAN": [5.231, 5.118, 5.114], "PBEsol": [5.19, 5.095, 5.091], "LDA": [5.132, 5.057, 5.052]}, "share_of_Hf_and_Zr_with_eight_bonds_of_those_that_vacancies_allow": {"r²SCAN+rVV10": 0.85, "r²SCAN": 0.85, "PBEsol": 0.85, "LDA": 0.92}, "what_explains_them_in_r²SCAN+rVV10": {"angles_deg": [89.6, 90.8, 90.4], "volume_per_cation_site_A3": 33.93, "density_g_per_cm3": 6.0, "by_element": {"Sr": {"coordination": 7.4, "bond_A": 2.476, "bader_charge_e": 1.6, "mean_born_charge_e": 2.6, "shift_against_O_pm_per_MV_per_cm": 2.04}, "Zr": {"coordination": 6.6, "bond_A": 2.151, "bader_charge_e": 2.69, "mean_born_charge_e": 5.42, "shift_against_O_pm_per_MV_per_cm": 2.69}, "O": {"coordination": 3.3, "bond_A": 2.154, "bader_charge_e": -1.35, "mean_born_charge_e": -2.71}}, "mean_stress_in_the_plane_GPa": 0.7, "anions'_mean_tetragonal_shift_along_a_b_c_A": [0.26, 0.01, 0.01], "vacancies'_and_guest_anions'_sites": [{"what": "anion vacancy", "bonded_sites": ["Sr", "Zr", "Zr", "Zr"], "nearest_dopant_A": 2.1}], "effective_polar_frequency_per_cm": 204, "ions'_part_of_the_permittivity_33": {"linear": 57.1, "between fields of ±1 MV/cm": 65.3}}}, "monoclinic (P2₁/c)": {"not_found": "It relaxed to a structure nearer to the tetragonal phase. It ended 0.20 Å rms from the pure tetragonal phase, with 1 atom over 0.7 Å from its sites, and 9% of the way to the antipolar phase."}}, "r²SCAN+rVV10_structure_of_the_polar_phase": {"cell_A": [[10.563, 0.001, -0.002], [0.0, 10.133, -0.002], [0.0, 0.001, 10.21]], "fractional_positions": {"Sr": "0.9992 0.0107 0.0012", "Zr": "0.9823 0.9901 0.5012; 0.0131 0.7591 0.7536; 0.0134 0.7575 0.2492; 0.9842 0.4853 0.9977; 0.9820 0.4959 0.5032; 0.0142 0.2599 0.7434; 0.0093 0.2668 0.2688; 0.7661 0.9891 0.7488; 0.7649 0.9894 0.2490; 0.7389 0.7609 0.0017; 0.7339 0.7593 0.5004; 0.7643 0.4900 0.7513; 0.7641 0.4927 0.2480; 0.7301 0.2558 0.9998; 0.7296 0.2558 0.4990; 0.4837 0.9882 0.0003; 0.4821 0.9888 0.5010; 0.5167 0.7573 0.7509; 0.5152 0.7583 0.2508; 0.4893 0.4948 0.9991; 0.4836 0.4918 0.4980; 0.5160 0.2571 0.7479; 0.5136 0.2569 0.2501; 0.2631 0.9857 0.7540; 0.2630 0.9872 0.2542; 0.2352 0.7548 0.9999; 0.2315 0.7579 0.5009; 0.2650 0.4938 0.7460; 0.2638 0.4911 0.2465; 0.2526 0.2619 0.9881; 0.2361 0.2562 0.4975", "O": "0.8636 0.8520 0.8702; 0.8823 0.8535 0.6236; 0.8656 0.8568 0.3773; 0.8753 0.8427 0.1311; 0.9332 0.5854 0.8207; 0.8149 0.5910 0.5717; 0.9310 0.5885 0.3223; 0.8152 0.5833 0.0664; 0.8658 0.3496 0.8750; 0.8817 0.3570 0.6236; 0.8632 0.3563 0.3773; 0.8887 0.3502 0.1265; 0.9270 0.0931 0.7880; 0.8102 0.0849 0.5555; 0.9372 0.0873 0.3083; 0.8036 0.0962 0.0766; 0.6149 0.8937 0.8763; 0.6317 0.8927 0.6245; 0.6138 0.8925 0.3752; 0.6315 0.8947 0.1250; 0.6820 0.6573 0.8197; 0.5649 0.6589 0.5686; 0.6822 0.6580 0.3201; 0.5677 0.6597 0.0718; 0.6151 0.3936 0.8727; 0.6328 0.3927 0.6240; 0.6136 0.3932 0.3737; 0.6350 0.3916 0.1245; 0.6775 0.1563 0.8202; 0.5633 0.1573 0.5709; 0.6795 0.1589 0.3195; 0.5543 0.1605 0.0685; 0.3691 0.8537 0.8764; 0.3814 0.8556 0.6272; 0.3651 0.8531 0.3769; 0.3862 0.8571 0.1257; 0.4326 0.5917 0.8205; 0.3165 0.5907 0.5695; 0.4305 0.5881 0.3165; 0.3160 0.5845 0.0683; 0.3704 0.3594 0.8678; 0.3846 0.3548 0.6200; 0.3626 0.3557 0.3697; 0.3881 0.3575 0.1204; 0.4225 0.0963 0.8276; 0.3134 0.0899 0.5738; 0.4294 0.0899 0.3227; 0.2944 0.0872 0.0719; 0.1268 0.8802 0.8696; 0.1301 0.8956 0.6242; 0.1139 0.8919 0.3769; 0.1426 0.8757 0.1336; 0.1802 0.6514 0.8226; 0.0662 0.6589 0.5742; 0.1826 0.6548 0.3251; 0.0709 0.6426 0.0781; 0.1202 0.3904 0.8747; 0.1353 0.3921 0.6233; 0.1151 0.3987 0.3761; 0.1325 0.3548 0.1224; 0.1690 0.1491 0.8358; 0.0634 0.1647 0.5595; 0.1782 0.1576 0.3175"}}, "run_times": ["one phase's search with PET-MAD, and its r²SCAN+rVV10 relaxations in our DFT code, 3 runs (95 atoms): 446 to 555 s each on 4 vCPUs (AMD EPYC).", "one phase's search with PET-MAD, and its r²SCAN+rVV10 relaxations in our DFT code, 3 runs (95 atoms): 570 to 1,305 s each on 8 vCPUs (AMD EPYC, Intel Xeon).", "one phase's r²SCAN+rVV10 relaxations in our DFT code as a clamped film, with starts and steps from PET-MAD, 3 runs (95 atoms): 113 to 654 s each on 8 vCPUs (Intel Xeon).", "r²SCAN+rVV10 relaxations and responses to fields and strains, for 2 phases, in our DFT code (95 atoms): 1,505 s on 16 vCPUs (AMD EPYC 9R45).", "the phases relaxed again in r²SCAN, in our DFT code, with steps from PET-MAD (95 atoms): 135 s on 8 vCPUs (AMD EPYC).", "r²SCAN relaxations and responses to fields and strains, for 2 phases, in our DFT code (95 atoms): 2,349 s on 16 vCPUs (Intel Xeon Platinum 8488C).", "the phases relaxed again in PBEsol, in our DFT code, with steps from PET-MAD (95 atoms): 163 s on 8 vCPUs (Intel Xeon).", "PBEsol relaxations and responses to fields and strains, for 2 phases, in our DFT code (95 atoms): 996 s on 16 vCPUs (Intel Xeon 6975P-C).", "the phases relaxed again in LDA, in our DFT code, with steps from PET-MAD (95 atoms): 126 s on 8 vCPUs (Intel Xeon).", "LDA relaxations and responses to fields and strains, for 2 phases, in our DFT code (95 atoms): 584 s on 16 vCPUs (AMD EPYC).", "HSE06 single points in our DFT code, with a search for lower electronic states (95 atoms): 646 s on 16 vCPUs (Intel Xeon)."]}